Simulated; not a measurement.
{"formula": "Nd3InN", "space_group": "Pm-3m", "property": "orbital make-up of the electronic states", "method": {"name": "r²SCAN, with Löwdin's projections of the states", "program": "our DFT code", "known_error": "In our tests on 61 crystals, our DFT code and VASP agreed within 0.05 eV on a centre and 1 point on a share nine times in ten, but another choice of orbitals often changes a share by 10 to 60% of itself, and typically moves a centre by 0.1 eV, or by 0.3 for an early metal's d and 0.7 for a metal's p."}, "notes": ["Our DFT code projects the states on free atoms' orbitals, made orthogonal by Löwdin's method, and our own script averages over energy, so counts and shares are approximate.", "A shell's centre is the mean energy of the middle 80% of its filled states, over all its element's atoms, and its marks are the means around their 10% and 90% points. Its count includes its share of the bonds, so a formally empty shell has one too.", "What a shell has below the lowest energy that is counted, as in the 2s bands of N, O and F, is left out, so its count can be short.", "Energies are from the Fermi level, and states are counted down to −12 eV, or −17 for In 5s. A shell may have gaps between its marks, so its centre is a mean and needn't be a level. Weight in a distant band can pull a mark far out, and the centre too.", "Densities of states are of both spins, and are converged to about 5%, except beside narrow peaks and in dips. Those at the Fermi level are averaged over about 0.1 eV, so beside a steep edge they take in its tail.", "The rest of the states lies in shells that aren't named, such as most elements' outer s, or in no orbital, as between the atoms. Most metals' empty p shells aren't projected on, so their neighbours' counts and shares take in part of that weight.", "The d shell of Nd is wide enough to take in part of the neighbours' states, so its weight in the filled states and at the Fermi level can be too high.", "These states are calculated without spin–orbit coupling, which would split In 5p.", "The remaining notes are on the crystal's structure and ground state.", "Nd is calculated as trivalent, with its 4f electrons held in the core, so their moment and levels are left out. Its PAW file is pslibrary's, regenerated with an added f projector that was set by agreement with VASP."], "values": {"filled_shells": {"Nd 5d": {"electrons_per_atom": 1.9, "centre_eV": -1.91, "lower_mark_eV": -4.6, "upper_mark_eV": -0.4}, "In 5s": {"electrons_per_atom": 1.2, "centre_eV": -5.43, "lower_mark_eV": -5.9, "upper_mark_eV": -4.7}, "In 5p": {"electrons_per_atom": 2.4, "centre_eV": -1.39, "lower_mark_eV": -2.3, "upper_mark_eV": -0.8}, "N 2p": {"electrons_per_atom": 4.0, "centre_eV": -3.21, "lower_mark_eV": -4.3, "upper_mark_eV": -2.1}}, "states_at_the_fermi_level_per_eV_per_atom": 0.36, "mean_states_per_eV_per_atom_in_ranges_from_the_fermi_level": {"−1.5 to 0 eV": 0.61, "−0.3 to 0 eV": 0.34, "0 to 0.3 eV": 0.39, "0 to 1.5 eV": 0.78}, "shares_at_the_fermi_level_percent": {"Nd 5d": 94, "N 2p": 2, "In 5p": 1, "the rest": 3}, "states_at_the_fermi_level_per_eV_per_atom_of_its_element": {"Nd 5d": 0.56, "In 5s": 0.0, "In 5p": 0.013, "N 2p": 0.044}}, "structure": {"cell": {"a": 5.027}, "sites": [["Nd", "3c", 0, 0.5, 0.5], ["In", "1a", 0, 0, 0], ["N", "1b", 0.5, 0.5, 0.5]], "relaxed_in": "r²SCAN", "starting_structure": "a measured one from the Crystallography Open Database"}, "ground_state": {"method": "r²SCAN", "program": "our DFT code", "energy_above_hull_meV_per_atom": 0, "magnetic_order_without_4f_moments": "none"}, "notes_on_the_results": {"notes": ["Within 1.5 eV of the Fermi level the density of states, per eV and atom and averaged over about 0.1 eV, is highest (2.16) at +1.45 eV. Within 1.5 eV of the Fermi level it is lowest (0.32) at −0.50 eV."]}, "run_times": {"this_property": ["Our DFT code, r²SCAN single point with density of states (5 atoms, 7×7×7 k-mesh, 13×13×13 k-mesh for the density of states): 10 s on 4 vCPUs (AMD EPYC)."]}}